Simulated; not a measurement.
{"step": "H2* → 2 H*", "covered_by": "Me-amd*, 4 in the cell, or 2.4 a nm²", "abbreviations": {"Me-amd": "N,N'-dimethylacetamidinate, C4H9N2"}, "face": "Ru(10-15)", "about": "Part of a network of reactions for the thermal atomic layer deposition of Ru on itself. The slab was cut from the crystal at rev-vdW-DF2's lattice (a = 2.711, c = 4.276 Å), and is 7.2 Å thick, with its lowest 50% of atoms held. It has narrow (0001) terraces, between steps of both close-packed sorts. In rev-vdW-DF2's tests of this slab with Cl, CO and an adatom, a finer k-mesh than the energies' moved an energy of adsorption by up to 0.01 eV (0.6%), a wider cell (where the site was the same) by 0.01 eV (0.6%), and more held layers by 0.13 eV (7.0%), where the percentages are of those energies' mean size.", "method": "Plane-wave PAW DFT in our DFT code. rev-vdW-DF2 made the structures and vibrations, from starts that learned potentials proposed, and r²SCAN+rVV10, optB88-vdW and RPBE are single points on those structures. optB88-vdW is close kin to rev-vdW-DF2, so their agreement shows little. RPBE has no dispersion, so it binds large fragments too weakly, to the slab and to each other. A star marks what is adsorbed. Energies are electronic, with no zero-point energy unless they say so. PET-MAD ran with D3 dispersion. The slab is Ru100, with its lowest 50 atoms held, in a cell of 1.69 nm² by 25 Å, with a dipole correction. Its k-mesh is 2×2 shifted for structures and 2×2 shifted for energies, which are extrapolated from a Gaussian smearing of 0.2 eV. Each energy had a search for lower electronic states. rev-vdW-DF2's also tested for a magnet, and the other methods have spin only where it found one. In a bond or a structure the slab's atoms are marked (s) and the layer's (l), and z is from the slab's highest atom under the layer alone. Atoms count as bonded within 1.22 times the sum of their covalent radii plus 0.1 Å, and hollows of different stacking aren't told apart. Wavenumbers are with the slab held still, so by the reduced mass the stretch of a bond to one of its atoms is too low, by up to about half where that atom is much the lighter. The layer is held still too, so the stretch of a heavy atom's bond to one of its light atoms can be several times too low. The layer's copies are spectators, and whatever the equation names is added to them. Every structure has that same count, which stay whole on the slab but are arranged anew, and its energy is taken against the layer alone, as its own search arranged it, which needn't be the lowest way. What is added can squeeze the spectators into the rest of a small cell, which can cost more than on a wide face at this coverage. Only a metal atom that is added, bare or in a complex, may bond to spectators, and not if one of its ligands is their like. Any other bond to one counts as another species, and so as another step. Whether such a layer would form, or last at a process's temperature, isn't tested here. Each reactant and product is at its lowest found, in a cell of its own with the whole layer. But H2* was sought by landing the free molecule, so a lower form may lie behind a barrier. A path may pass through such a form, and the values still count from the given one.", "the_layer_alone_in_rev-vdW-DF2": {"copies_by_their_bonds": {"N to 1 Ru (×2)": 4}}, "search": "The learned potential PET-MAD began 18 scans and 40 guesses with the bonds half made, tried tops in 64 further arrangements of the spectators, and refined the lowest. DFT tried 4 of its lowest paths, and a lower one may exist. Moves between sites, of the spectators too, are taken to be faster than the step.", "known_errors": ["Against 15 barriers of small molecules on Ru, Rh, Ir and NiAl, derived from measurements (three are those of functionals that match molecular beams, one of them RPBE), the mean absolute error was 0.41 eV (46% of the mean size) in rev-vdW-DF2, 0.50 (55%) in r²SCAN+rVV10, 0.35 (39%) in optB88-vdW and 0.16 (18%) in RPBE. On average rev-vdW-DF2 put the 7 from the gas 0.56 eV (77%) too low, the 5 splittings on the surface 0.29 eV (31%) too low and the 3 recombinations 0.28 eV (22%) too high. In rev-vdW-DF2, 29 differences between them of over 0.2 eV (0.87 on average) were 58% off, and 86% had the right sign. So rev-vdW-DF2 missed our pass mark (0.2 eV and 25%, with differences under 50% off and 85% right in sign). RPBE met it. Trends between faces are barely tested. No measured case had a halogen, a precursor or a large ligand, or was on Mo or a silicide.", "That check is of clean faces. Among spectators only two values were checked, water's binding among O on Ru and CO's barrier to burning among O on Rh (with 0.44 of a layer, against the measured 0.5), and the mean absolute error was 0.18 eV (20% of the mean size) in rev-vdW-DF2, 0.33 (37%) in r²SCAN+rVV10, 0.18 (21%) in optB88-vdW and 0.27 (30%) in RPBE. These are too few for a pass.", "A lower arrangement may exist. A fragment that is no step's reactant has seldom had such a start.", "Of 161 random states and tops on covered faces, a search twice as long from another seed found one lower by over 0.1 eV for 29 (18%), by 1.12 eV at most, and only a higher one for 25. It found one for 1 of the 2 that had none.", "In 14 random cases with no spin in the narrower cells, VASP's r²SCAN+rVV10 gave the saddles' heights over their two ends within 0.008 eV of this program's on average (1.0% of their mean size), and 0.04 eV at worst."], "outcome": "The top is a saddle that was converged on DFT's forces, with a negative curvature along its mode. DFT relaxations from its two sides gave the structures before and after it. Those could stop at 0.05 eV/Å, so either may be a shelf and no true minimum.", "top_above_the_reactants_eV": {"covered": {"r²SCAN+rVV10": 0.23, "optB88-vdW": 0.42, "RPBE": 0.69}, "clean": {"rev-vdW-DF2": 0.11, "r²SCAN+rVV10": 0.07, "optB88-vdW": 0.12, "RPBE": 0.13}}, "top_above_the_free_molecule_eV": {"covered": {"r²SCAN+rVV10": -0.37, "optB88-vdW": 0.06, "RPBE": 0.58, "signs": "differ"}, "clean": {"rev-vdW-DF2": -0.5, "r²SCAN+rVV10": -0.69, "optB88-vdW": -0.42}}, "top_above_the_products_eV": {"covered": {"r²SCAN+rVV10": 1.0, "optB88-vdW": 1.13, "RPBE": 1.41}, "clean": {"rev-vdW-DF2": 0.78, "r²SCAN+rVV10": 0.82, "optB88-vdW": 0.79, "RPBE": 0.77}}, "reaction_energy_eV": {"covered": {"rev-vdW-DF2": -0.74, "r²SCAN+rVV10": -0.77, "optB88-vdW": -0.7, "RPBE": -0.72, "range": "0.07 eV, 10% of their mean size (0.07 eV without RPBE)", "signs": "agree"}, "clean": {"rev-vdW-DF2": -0.68, "r²SCAN+rVV10": -0.75, "optB88-vdW": -0.67, "RPBE": -0.64}}, "rise_of_the_top_from_the_clean_face_eV": {"r²SCAN+rVV10": 0.33, "optB88-vdW": 0.48, "RPBE": 0.86, "signs": "agree"}, "rates": {"about": "By transition-state theory, at kT/h over the highest in free energy of the top and the two sides, with no tunnelling, diffusion or count of equivalent paths. Where two fragments meet, a constant is per site, and is to be multiplied by both coverages. The adsorbate's atoms vibrate harmonically on a rigid slab, with imaginary modes and those under 50 cm⁻¹ raised to that, which understates the entropy of what is loosely bound. They leave out the layer's own vibrations and the entropy of its arrangements.", "°C": [200, 300, 400], "forward": {"rev-vdW-DF2_zero_point_change_to_the_top_eV": -0.03, "rev-vdW-DF2_prefactor_over_the_top_at_300_°C_per_s": "7.2e+12", "log10_rate_constant_per_s": {"rev-vdW-DF2": [10.2, 10.7, 11.0], "r²SCAN+rVV10": [10.7, 11.1, 11.4], "optB88-vdW": [8.7, 9.4, 10.0], "RPBE": [5.8, 7.1, 8.0], "range": [4.9, 4.0, 3.4], "range_without_RPBE": [2.0, 1.7, 1.4]}}, "backward": {"rev-vdW-DF2_zero_point_change_to_the_top_eV": -0.04, "rev-vdW-DF2_prefactor_over_the_top_at_300_°C_per_s": "4.2e+13", "log10_rate_constant_per_s": {"rev-vdW-DF2": [3.0, 4.9, 6.3], "r²SCAN+rVV10": [3.3, 5.2, 6.5], "optB88-vdW": [1.9, 4.1, 5.6], "RPBE": [-1.1, 1.6, 3.5], "range": [4.4, 3.6, 3.0], "range_without_RPBE": [1.4, 1.1, 0.9]}}, "from_the_gas": {"about": "Of an ideal gas that is trapped at every collision, and then either leaves or takes this step, on 15 sites a nm². It assumes a free way to where the path begins, which may be a ready hole in the layer, so the real chance may be orders of magnitude lower.", "collisions_per_site_and_s_at_10_Pa": [57000.0, 52000.0, 48000.0], "log10_chance_per_collision_if_the_way_in_is_free": {"rev-vdW-DF2": [-0.2, -0.3, -0.3], "r²SCAN+rVV10": [0.0, 0.0, 0.0], "optB88-vdW": [-1.9, -1.8, -1.7], "RPBE": [-7.5, -6.4, -5.6], "range": [7.5, 6.4, 5.6], "range_without_RPBE": [1.9, 1.8, 1.7]}}}, "in_rev-vdW-DF2": {"apart": {"H2*": "H to 1 Ru (×2)", "H*": "H to 3 Ru"}, "along_the_path": {"before": {"eV_against_the_top_on_the_structures_mesh": -0.01, "parting_H1–H2_Å": 0.94, "bonded": "H to 1 Ru (×2)"}, "top": {"eV_against_the_top_on_the_structures_mesh": 0.0, "parting_H1–H2_Å": 1.1, "bonded": "H to 1 Ru (×2)"}, "after": {"eV_against_the_top_on_the_structures_mesh": -0.37, "parting_H1–H2_Å": 2.65, "bonded": "H to 1 Ru; H to 3 Ru"}}, "at_the_top": {"bonds_to_the_slab_Å": {"H1–Ru(s)": [1.67], "H2–Ru(s)": [1.67]}, "bader_charge_e": -0.17, "bader_charges_e": {"H1": -0.1, "H2": -0.07}, "work_function_eV": {"the_layer_alone": 2.95, "with_it": 2.94}, "wavenumbers_cm-1": "618i 223 273 415 1852 1875", "to_the_nearest_spectators_Å": ["H1–H(l) 2.34", "H1–H(l) 2.54", "H2–H(l) 4.15"], "structure_Å": "H1 0.00 0.00 1.47; H2 1.02 0.38 1.27; Ru(s) 0.23 0.12 -0.18; H(l) -1.63 0.71 2.99; H(l) -0.67 -2.25 2.45; H(l) 4.18 -0.15 3.90"}}, "notes": ["Some of the clean face's values are from a cell of another width."], "doubts": ["The barrier to getting through the layer from the gas has no estimate here, and may be what limits this step.", "Some of these results are doubtful; see the notes after them."], "notes_on_the_results": {"doubts": ["In rev-vdW-DF2 2 of 5 starts of H2* didn't stay as they were. The lowest of those became 2 H*, 0.61 eV below the given state, which may be short-lived.", "On PET-MAD 12 of 56 starts of H2* broke up, so it may split where it reaches the slab, as most of those starts put it in a ready hole in the layer. Its state is only the lowest that stayed whole.", "On PET-MAD 29 of 40 starts of H2* on the clean face broke up, so it may split as it lands. Its state is only the lowest that stayed whole."]}, "run_times": ["a search for a fragment's layers with the learned potential PET-MAD (220 atoms): 7,335 s on 16 vCPUs (AMD EPYC).", "anneals by molecular dynamics, and relaxations with a learned potential, and not DFT (160 atoms): 135 s on one shared H100.", "relaxations with a learned potential, and not DFT (160 atoms): 3 s on one shared H100.", "rev-vdW-DF2 relaxation of a slab in our DFT code, 4 runs (160 atoms): 774 to 1,105 s each on 16 vCPUs (AMD EPYC).", "rev-vdW-DF2 single point on a slab in our DFT code, with a search for lower electronic states, 3 runs (160 to 162 atoms): 194 to 714 s each on 16 vCPUs (AMD EPYC, Intel Xeon).", "a search for a fragment's poses with the learned potential PET-MAD (102 atoms): 306 s on 16 vCPUs (AMD EPYC).", "a search for a step's saddles with the learned potential PET-MAD, 2 runs (102 to 162 atoms): 1,386 to 1,689 s each on 16 vCPUs (AMD EPYC).", "a search for a fragment's poses among spectators with the learned potential PET-MAD (162 atoms): 1,538 s on 16 vCPUs (AMD EPYC).", "rev-vdW-DF2 search for a saddle and its ends in our DFT code, with the learned potential PET-MAD choosing the steps (162 atoms): 5,153 s on 16 vCPUs (Intel Xeon).", "r²SCAN+rVV10 single point on a slab in our DFT code, with a search for lower electronic states, 2 runs (160 to 162 atoms): 316 to 958 s each on 16 vCPUs (AMD EPYC, Intel Xeon).", "optB88-vdW single point on a slab in our DFT code, with a search for lower electronic states, 2 runs (160 to 162 atoms): 79 to 80 s each on 16 vCPUs (AMD EPYC).", "RPBE single point on a slab in our DFT code, with a search for lower electronic states, 2 runs (160 to 162 atoms): 51 to 116 s each on 16 vCPUs (AMD EPYC, Intel Xeon).", "rev-vdW-DF2 force constants of an adsorbate by finite differences in our DFT code (162 atoms): 973 s on 16 vCPUs (Intel Xeon)."]}